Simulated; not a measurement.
{"formula": "Rb2NaDyCl6", "space_group": "Fm-3m", "property": "band gap", "method": {"name": "HSE06, without phonons or spin–orbit coupling", "program": "our DFT code"}, "notes": ["Real 4f levels can lie within the gap, and absorb light below it.", "The remaining notes are on the crystal's structure and ground state.", "Dy is calculated as trivalent, with its 4f electrons held in the core, so their moment and levels are left out. Its PAW file is pslibrary's, regenerated with an added f projector that was set by agreement with VASP."], "structure": {"cell": {"a": 10.533}, "sites": [["Rb", "8c", 0.25, 0.25, 0.25], ["Na", "4a", 0, 0, 0], ["Dy", "4b", 0.5, 0.5, 0.5], ["Cl", "24e", 0.2528, 0, 0]], "relaxed_in": "r²SCAN+rVV10", "starting_structure": "a calculated one from the Materials Project"}, "values": {"band_gap_eV": 6.5, "gap_type": "direct", "valence_top_at": "Γ", "conduction_bottom_at": "Γ", "least_direct_gap_eV": 6.5}, "ground_state": {"method": "r²SCAN+rVV10", "program": "our DFT code", "energy_above_hull_meV_per_atom": 15, "band_gap_eV": 5.75, "magnetic_order_without_4f_moments": "none"}, "notes_on_the_results": {"notes": ["The remaining notes are on the crystal's structure and ground state.", "The crystal lies 15 meV per atom above another structure of this formula, one from Alexandria in space group P2_1/c."], "on_the_method": {"known_error": "In our tests on 19 halides to which it gave over 6 eV, HSE06 was 2 eV narrower than the measured gap on average."}}, "run_times": {"this_property": ["Our DFT code, HSE06 single point with band energies (10 atoms, 16 k-points, bands at 2 k-points): 24 s on 16 vCPUs (Intel Xeon)."]}}